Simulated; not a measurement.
{"formula": "MnNi", "space_group": "Pm-3m", "property": "dilute substitutional solute", "of": {"solute": "Sn"}, "method": {"name": "r²SCAN supercell, relaxed in a fixed cell and corrected for its strain", "program": "dft", "known_error": "In pure non-magnetic metals, plain r²SCAN missed 22 measured heats of solution by 0.13 eV on average and up to 0.5, 32 changes of volume by 0.6 Å³ and up to 3.8, with transition metals' the worst, and 18 bindings with a vacancy by 0.07 eV and up to 0.2, and all three heats at saturation were 0.3 to 0.7 eV too high; no compound was checked; no magnet was checked in this functional."}, "notes": ["One atom of Sn took the place of one of Mn or Ni in a ferromagnetic supercell of 64 atoms that repeats every 10.1 Å, and the atoms were relaxed in the fixed cell. Each of two unlike sites was calculated.", "The remaining notes are on the crystal's structure and ground state.", "r²SCAN can give a metal moments that are too large, or that the real one lacks, and can choose the wrong order.", "r²SCAN's large moments on Mn made several metals' volumes over 5% too large in our tests."], "structure": {"cell": {"a": 2.921}, "sites": [["Mn", "1a", 0, 0, 0], ["Ni", "1b", 0.5, 0.5, 0.5]], "relaxed_in": "r²SCAN", "starting_structure": "a calculated one from the Materials Project"}, "values": {"replaces": "Mn", "heat_of_solution_from_its_element_eV": 0.23, "chemical_potential_of_the_replaced_atom_for_that_heat_from_its_element_eV": -0.47, "heat_of_solution_at_saturation_eV": 0.54, "change_of_volume_Å3_per_solute_atom": 5.8}, "ground_state": {"method": "r²SCAN", "program": "dft", "energy_above_hull_meV_per_atom": 0, "magnetic_order": "ferromagnetic"}, "notes_on_the_results": {"notes": ["Its heat of solution on Mn is 0.23 eV, counted from grey Sn (space group Fd-3m). That is for the growth of the host that favours the solute most, with a chemical potential, counted from the element at 0 K, of −0.47 eV for Mn, in equilibrium with solid MnNi₃ from the Materials Project. The heat would be 1.00 eV on Ni, in the growth that favours each. So those differences needn't be site preferences. The Sn prefers the site of Mn to that of Ni by 1.23 eV where the host is grown poorest in Mn, and the site of Mn to that of Ni by 0.30 eV where it is poorest in Ni. At saturation the heat on Mn is 0.54 eV, with chemical potentials, counted from the elements at 0 K, of −0.05 eV for Sn and −0.22 eV for Mn, in equilibrium with solid Ni₆Sn₅ from our own calculations and solid Mn₂Ni₃Sn₂ from our own calculations. That heat depends on how stable solid Ni₆Sn₅ and solid Mn₂Ni₃Sn₂ really are, for which only a predicted structure was used. The higher the heat at saturation, the less dissolves. r²SCAN puts grey tin about 0.1 eV too low beside the metal, which raises a heat that is counted from it.", "With the Sn on Mn, relaxing moves the nearest atoms: 8 Ni by 0.06 Å outwards; 6 Mn by 0.01 Å outwards. The Sn stays on the site, and as nearest neighbours has 8 Ni at 2.59 Å and 6 Mn at 2.94 Å. By the cell's stress and the host's bulk modulus, each atom of Sn would swell the crystal by 5.8 Å³, or 46% of a mean atom's volume. For the fixed cell's strain, 0.01 eV has been taken off its energy there. The Sn has next to no moment. It changes the crystal's net moment by −4.87 μB.", "On Ni the Sn would change the volume by +11.8 Å³, and has 8 Mn at 2.64 Å and 6 Ni at 2.93 Å.", "No site between the atoms was calculated. Each cell was relaxed again after the Sn had been pushed 0.3 Å off its place, so that no symmetry could hold it. That gained no more than 0.02 eV. A lower form may still have been missed. Zero-point motion and the entropy of vibrations are left out."]}, "run_times": {"this_property": ["Choice of a supercell: 3 s on 16 vCPUs (AMD EPYC).", "r²SCAN single point (2 atoms, 6,912 k-points, spin-polarised): 10 s on 4 vCPUs (AMD EPYC).", "r²SCAN single point, 2 runs (2 atoms, 6,912 k-points, spin-polarised): 9 s each on 4 vCPUs (AMD EPYC).", "r²SCAN single point, 2 runs (64 atoms, 6×6×6 k-mesh, spin-polarised): 1.9 to 2.4 min each on 16 vCPUs (AMD EPYC).", "r²SCAN relaxation in a fixed cell, 6 runs (64 atoms, 3×3×3 k-mesh, spin-polarised): from 31 s to 4.5 min (both of those: 4 steps) on 16 vCPUs (AMD EPYC), summing to 11 min.", "Together these used 4.1 vCPU-hours.", "Its runs, timed or not, include those on the perfect crystal, but not any shared ones behind its elements' energies and its competing phases."]}}